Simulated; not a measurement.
{"formula": "SrCuZn2F8", "space_group": "Cmmm", "property": "band gap", "method": {"name": "HSE06, without phonons or spin–orbit coupling", "program": "dft", "known_error": "In our tests on 44 magnetic insulators of 3d metals, HSE06 missed the measured gap, mostly an edge of absorption, by 0.7 eV on average, and was usually too wide."}, "notes": ["The least direct gap is taken within one spin.", "HSE06's band edges were sought on its k-mesh, at points where the ground state's bands lie at or near their edges, and where its own levels pointed to a narrower gap. So a place that symmetry doesn't fix is usually taken from those bands, and is only rough.", "Excitations within a partly filled d shell can absorb light far below this gap.", "Coordinates of k are in the reciprocal axes of the conventional cell.", "The remaining notes are on the crystal's structure and ground state.", "r²SCAN can choose the wrong magnetic order, or give one to a crystal that really has none."], "caution": "The crystal's structure or ground state is in some doubt; see the notes after the results.", "structure": {"cell": {"a": 6.792, "b": 7.23, "c": 6.528}, "sites": [["Sr", "2a", 0, 0, 0], ["Cu", "2d", 0, 0, 0.5], ["Zn", "4l", 0, 0.5, 0.2675], ["F", "4i", 0, 0.3321, 0], ["F", "4j", 0, 0.3137, 0.5], ["F", "8o", 0.2028, 0, 0.2913]], "relaxed_in": "r²SCAN", "starting_structure": "a calculated one from the Alexandria database"}, "values": {"band_gap_eV": 4.43, "gap_type": "indirect", "valence_top_at": "near k = (0, 0.44, 0.5)", "conduction_bottom_at": "near k = (0.45, 0, 0.5)", "least_direct_gap_eV": 4.5, "least_direct_gap_at": "zone-boundary point k = (0.5, 0.5, 0.5)", "sizes_of_the_largest_moments_within_atomic_spheres_μB": {"Cu": 0.84}}, "ground_state": {"method": "r²SCAN", "program": "dft", "energy_above_hull_meV_per_atom": 93, "band_gap_eV": 1.14, "magnetic_order": "ferromagnetic", "kind_of_order_is_decided_in_this_method": false}, "notes_on_the_results": {"notes": ["Both edges belong to the minority spin.", "The remaining notes are on the crystal's structure and ground state.", "The magnetic order is undecided, since the lowest states are too close to rank with confidence.", "The gap depends on the order: in r²SCAN and on the same k-points, another state, with opposed spins and no net moment, has a gap that is 0.09 eV wider."]}, "run_times": {"this_property": ["HSE06 single point with band energies (12 atoms, 54 k-points, bands at 6 k-points, spin-polarised): 22 s on 16 vCPUs (AMD EPYC)."]}}